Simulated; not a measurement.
{"formula": "La5Au3", "space_group": "P6_3/mcm", "property": "relaxed structure and formation energy", "method": {"name": "r²SCAN", "program": "our DFT code", "known_error": "On alloys and other crystals with few anions or none in our tests, it missed measured formation enthalpies by 0.05 eV per atom and volumes by 1.5% on average. Its competing phases and elements may have used any of our builds. Put on one zero, their energies agreed within 0.13 meV per atom in nine of ten, but about one magnetic run in fifty ended in another state."}, "notes": ["A learned potential took the relaxation's first steps, and DFT finished it. No distortion of lower symmetry was looked for, except any that an order of spins or orbitals brings, so the crystal may be unstable against one.", "The values with spin–orbit coupling rest on a further run, with no atom moved. All the others leave it out. In our tests on six compounds, our DFT code and VASP differed by 0.01 eV per atom on average in the coupling's effect on the formation energy.", "The hull is built from a list of measured and predicted phases of these elements, in the same method. Most of those were relaxed by a learned potential and then loosely by DFT, which in a few left the potential's cell as it was.", "In our tests the cohesive energies of 22 transition metals missed by 0.4 eV per atom on average, and a compound carries its elements' errors in proportion.", "The states at the Fermi level are averaged over about 0.1 eV.", "A label such as La1 counts that element's sites, in the structure's order.", "The formation energy is relative to double hcp La and fcc Au.", "Our list of phases has no other structure of this formula, so none was compared."], "values": {"formation_energy_eV_per_atom": -0.657, "energy_above_hull_meV_per_atom": 41, "cohesive_energy_eV_per_atom": 4.4, "band_gap_eV": 0.0, "states_at_fermi_level_per_eV_per_atom": 0.96, "unenhanced_sommerfeld_coefficient_mJ_per_K2_per_mol_of_atoms": 2.27, "density_g_per_cm3": 8.85, "volume_Å3_per_atom": 30.15, "magnetic_order": "none", "formation_energy_with_spin_orbit_eV_per_atom": -0.685, "band_gap_with_spin_orbit_eV": 0.0, "states_at_fermi_level_with_spin_orbit_per_eV_per_atom": 0.96, "dimensions_of_bonding": 3, "is_polar": false, "nearest_neighbours_Å": {"La–Au": 3.08}, "neighbours": {"La1": "6 Au at 3.24 Å and 8 La (2 at 3.53 and 6 at 3.85 Å)", "La2": "5 Au (2 at 3.08, 1 at 3.19 and 2 at 3.78 Å) and 6 La (2 at 3.76 and 4 at 3.85 Å)", "Au": "9 La (7 at 3.08 to 3.24 and 2 at 3.78 Å)"}, "shortest_distances_of_other_pairs_Å": {"Au–Au": 3.97}, "lowest_mixture_of_other_formulas": [{"formula": "La2Au", "space_group": "Pnma", "share_of_atoms": 0.75, "formation_energy_eV_per_atom": -0.632, "structure_is_from": "the Materials Project"}, {"formula": "LaAu", "space_group": "Cmcm", "share_of_atoms": 0.25, "formation_energy_eV_per_atom": -0.9, "structure_is_from": "the Materials Project"}], "energy_above_that_mixture_meV_per_atom": 41}, "structure": {"cell": {"a": 8.886, "c": 7.053}, "sites": [["La", "4d", "1/3", "2/3", 0], ["La", "6g", 0.2442, 0, 0.25], ["Au", "6g", 0.6031, 0, 0.25]], "relaxed_in": "r²SCAN", "before_relaxation": {"source": "a calculated one from the Alexandria database", "space_group": "P6_3/mcm", "cell": {"a": 8.92, "c": 7.034}, "sites": [["La", "4d", "1/3", "2/3", 0], ["La", "6g", 0.2433, 0, 0.25], ["Au", "6g", 0.6036, 0, 0.25]]}}, "notes_on_the_results": {"notes": ["The relaxed crystal is itself among the listed phases, one from Alexandria.", "No lower state came from starting with parallel or opposed spins."]}, "run_times": {"relaxation_and_ground_state": ["The learned potential PET-MAD, first guess at the structure, which DFT may not use (16 atoms): 17 s on 4 vCPUs (AMD EPYC).", "Our DFT code, r²SCAN single point, 10 runs (16 atoms): from 9 s (80 k-points, light settings) to 84 s (36 k-points, spin-polarised) on 4 vCPUs, summing to 6.2 min.", "Our DFT code, r²SCAN single point, 8 runs (spin-polarised, light settings): from 18 s to 2.9 min (both of those: 16 atoms, 80 k-points) on 16 vCPUs (Intel Xeon), summing to 9.4 min.", "Our DFT code, r²SCAN relaxation (16 atoms, 96 k-points, 5 steps): 29 s on 16 vCPUs (Intel Xeon).", "Our DFT code, r²SCAN single point with band energies (16 atoms, 150 k-points, bands at 68 k-points): 34 s on 16 vCPUs (Intel Xeon).", "Our DFT code, r²SCAN single point with density of states (16 atoms, 4×4×4 k-mesh, 8×8×8 k-mesh for the density of states): 31 s on 16 vCPUs (Intel Xeon).", "Our DFT code, r²SCAN+SOC single point with density of states (16 atoms, 4×4×4 k-mesh, 8×8×8 k-mesh for the density of states): 76 s on 16 vCPUs (Intel Xeon).", "Together these used 3.7 vCPU-hours."]}}